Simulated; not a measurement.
{"formula": "Ba2FeAs2O6", "space_group": "C2/m", "property": "lattice thermal conductivity", "of": {"temperature_K": 300}, "method": {"name": "the phonons' Boltzmann equation with three-phonon, four-phonon and isotope scattering but none by spins, and wave-like tunnelling between branches, on forces from r²SCAN+U", "program": "The DFT code, phono3py 4.13 and FourPhonon 1.3, with our own scripts for the force constants", "known_error": "In our test of r²SCAN near 300 K on 7 crystals with such strongly damped phonons, it was typically a factor of 1.4 from the measured value, and mostly too low. None of those was a metal or a magnet, or held hydrogen."}, "notes": ["The crystal is taken as perfectly ordered, and any mixing of its elements on one kind of site, as in a solid solution, would usually lower the conductivity, and greatly if their masses differ widely.", "The conductivity is a mean over directions, for the perfect lattice as it is at 0 K, whether or not that survives to this temperature.", "The force constants were fitted to the forces in 128 randomly displaced supercells, with Born charges found by perturbation theory with PBEsol+U, on the crystal as relaxed in that, with a U of 3.5 eV on Fe.", "The forces are those of the ferromagnetic state that was calculated, at 0 K. Heat that the spins carry is left out, and so is their scattering of phonons. That scattering would lower the lattice's part, above all where the spins are disordered. In our test at 300 K, MnF₂, MnO and MnTe, and NiO and Fe₂O₃ with a U, came out at 0.7 to 1.4 times their measured conductivities, but Cr₂O₃ at 3.4 times.", "The strongest bonds set the cubic forces' share, which says little of a loosely held atom.", "The carriers' medians are weighted by the heat that each mode carries, and that of the free path needn't be the product of the other two. These medians follow whichever modes still carry the heat, so more scattering can raise them.", "The carriers' speed along a direction is only its part that way, and the figures that name no direction are of the mean.", "Branches are counted from the lowest at each wavevector.", "The phonons' mesh has 810 wavevectors, and a listed mode's share of the heat is that of all its equivalent wavevectors together. The modes nearest Γ also stand for the longer waves that the mesh misses, so their shares, and those of the lowest frequencies, depend on the mesh.", "Tunnelling between branches is in the conductivity, and is left out of the shares of the heat and of the medians.", "An element's sites are numbered in the order in which the structure lists them.", "The heat capacity and the diffusivity too are the vibrations' alone.", "Wavevectors q are in the reciprocal axes of the conventional cell.", "The remaining notes are on the crystal's structure and ground state.", "In our tests on oxides, the gap in r²SCAN with a U missed measured ones by 0.5 eV on average, and was about as often too wide as too narrow.", "r²SCAN+U can choose the wrong magnetic order, or give one to a crystal that really has none."], "caution": "Some of these results are doubtful; see the notes after them.", "structure": {"cell": {"a": 9.81, "b": 5.851, "c": 6.961, "beta": 92.38}, "sites": [["Ba", "4i", 0.3293, 0, 0.8286], ["Fe", "2a", 0, 0, 0], ["As", "4i", 0.3354, 0, 0.299], ["O", "4i", 0.1759, 0, 0.1693], ["O", "8j", 0.0888, 0.2728, 0.823]], "relaxed_in": "r²SCAN+U (U = 2.5 eV on Fe)", "starting_structure": "a calculated one from the Alexandria database"}, "values": {"conductivity_W_per_m_K": 1.7, "conductivity_by_axis_W_per_m_K": {"a": 2.4, "b": 1.8, "c": 1.1}, "isotopically_pure_conductivity_W_per_m_K": 1.7, "conductivity_in_100_nm_grains_W_per_m_K": 1.4, "conductivity_by_axis_within_one_100_nm_grain_W_per_m_K": {"a": 1.9, "b": 1.6, "c": 0.77}, "frequency_below_which_heat_is_carried_in_100_nm_grains_cm-1": {"50%": 44, "90%": 162}, "percent_of_heat_by_the_lowest_three_branches_in_100_nm_grains": 79, "lattice_thermal_diffusivity_mm2_per_s": 0.92, "isochoric_heat_capacity_MJ_per_m3_K": 1.9, "heat_carriers": {"median_free_path_nm": 16, "median_speed_km_per_s": 2.3, "median_lifetime_ps": 4.8, "percent_of_heat_capacity_that_carries_half_the_heat": 0.94}, "heat_carriers_along_the_best_direction": {"median_speed_km_per_s": 2.0, "median_lifetime_ps": 4.6, "percent_of_heat_capacity_that_carries_half_the_heat": 0.46}, "heat_carriers_along_the_worst_direction": {"median_speed_km_per_s": 2.4, "median_lifetime_ps": 16, "percent_of_heat_capacity_that_carries_half_the_heat": 0.11}, "frequency_below_which_heat_is_carried_cm-1": {"50%": 38, "90%": 145}, "percent_of_heat_by_frequency_cm-1": {"0 to 50": 66, "50 to 100": 19, "100 to 150": 6, "150 to 200": 3, "200 to 250": 1, "250 to 300": 0, "300 to 350": 1, "over 350": 5}, "percent_of_heat_by_branch": {"1": 27, "2": 28, "3": 29, "4": 0, "5": 1, "6": 1, "7 to 33": 15}, "modes_that_carry_the_most_heat": [{"branch": 2, "at": "q = (0, 0, 1/9)", "equivalent_wavevectors": 2, "frequency_cm-1": 4, "speed_km_per_s": 1.6, "lifetime_ps": 250, "percent_of_heat": 3.4}, {"branch": 2, "at": "q = (0, 1/9, 1/9)", "equivalent_wavevectors": 4, "frequency_cm-1": 18, "speed_km_per_s": 2.8, "lifetime_ps": 32, "percent_of_heat": 2.7}, {"branch": 3, "at": "q = (0, 0, 1/9)", "equivalent_wavevectors": 2, "frequency_cm-1": 17, "speed_km_per_s": 3.2, "lifetime_ps": 46, "percent_of_heat": 2.4}, {"branch": 3, "at": "q = (1/5, 0, 0)", "equivalent_wavevectors": 2, "frequency_cm-1": 36, "speed_km_per_s": 5.2, "lifetime_ps": 11, "percent_of_heat": 2.2}, {"branch": 3, "at": "q = (1/5, 0, 1/9)", "equivalent_wavevectors": 2, "frequency_cm-1": 37, "speed_km_per_s": 5.2, "lifetime_ps": 11, "percent_of_heat": 1.6}, {"branch": 3, "at": "q = (1/5, 0, −1/9)", "equivalent_wavevectors": 2, "frequency_cm-1": 37, "speed_km_per_s": 5.1, "lifetime_ps": 11, "percent_of_heat": 1.6}, {"branch": 1, "at": "q = (1/5, 0, 1/9)", "equivalent_wavevectors": 2, "frequency_cm-1": 17, "speed_km_per_s": 2.9, "lifetime_ps": 32, "percent_of_heat": 1.5}, {"branch": 3, "at": "q = (0, 1/9, 1/9)", "equivalent_wavevectors": 4, "frequency_cm-1": 29, "speed_km_per_s": 4.3, "lifetime_ps": 7.4, "percent_of_heat": 1.5}], "heat_capacity_weighted_anharmonic_linewidth_percent_of_frequency": 5.6, "cubic_forces_at_classical_thermal_displacements_percent_of_harmonic": 18, "four_phonon_percent_of_heat_carrying_phonons_scattering": 12, "tunnelling_percent_of_conductivity": 15}, "ground_state": {"method": "r²SCAN+U", "program": "dft", "energy_above_hull_meV_per_atom": 111, "magnetic_order": "ferromagnetic", "kind_of_order_is_decided_in_this_method": false}, "notes_on_the_results": {"notes": ["The conductivity would be 14% higher without four-phonon scattering, and unchanged in the relaxation-time approximation.", "Our own correction for the longest sound waves, which phono3py's mesh samples poorly, gives 10% of the conductivity.", "The grains' walls are taken to scatter every phonon. The conductivity in grains includes 0.25 W/(m K) of tunnelling, which was calculated again with the walls' scattering added to the modes' widths. The values by axis within one grain include tunnelling.", "Tunnelling isn't calculated again for the mean values without four-phonon scattering and with one isotope of each element, but is held at 0.25 W/(m K).", "By the fitted force constants, the lowest optical mode at Γ is 74 cm⁻¹, with 91% of its kinetic energy on O (47% on O2 and 44% on O1); and the lowest mode of the waves that double the cell, at q = (0, 0, 1/2), is 11 cm⁻¹, moving the atoms mostly along b, with 47% of its kinetic energy on Ba, 26% on As, 17% on O (12% on O2) and 10% on Fe. Under 40 cm⁻¹ the fit can be off by tens of cm⁻¹, and can hide a weak instability. A mode can be low because its atoms are heavy, so these shares needn't show which atom is held most loosely.", "At 300 K its phonons are strongly damped. Heat then also shifts their frequencies, which is left out, and can change the value by a third or more.", "In its harmonic spectrum, by frozen waves, a mode at Γ or on the zone's boundary is too soft, beside the calculation's noise, to be sure of its frequency or that it's real.", "The remaining notes are on the crystal's structure and ground state.", "The magnetic order is undecided, since the lowest states are too close to rank with confidence."]}, "run_times": {"this_property": ["Drawing of randomly displaced supercells: 1 s on 4 vCPUs (AMD EPYC).", "r²SCAN+U single point, 120 runs (spin-polarised): from 11 s (33 atoms, 2×2×2 k-mesh) to 94 s (55 atoms, 2×2×2 k-mesh) on 16 vCPUs, summing to 59 min.", "r²SCAN+U single point, 12 runs (33 atoms, 6 k-points, spin-polarised): 44 to 70 s each on 4 vCPUs (Intel Xeon), summing to 11 min.", "PBEsol+U single point, 4 runs (11 atoms, spin-polarised): from 5 s (36 k-points, light settings) to 13 s (48 k-points) on 4 vCPUs (Intel Xeon), summing to 36 s.", "PBEsol+U single point (11 atoms, 240 k-points, spin-polarised): 7 s on 16 vCPUs (AMD EPYC).", "PBEsol+U search for the lowest filling of the orbitals, 2 runs (11 atoms, 18 k-points, spin-polarised, light settings): 6 to 18 s each on 4 vCPUs (Intel Xeon).", "PBEsol+U relaxation (11 atoms, 48 k-points, spin-polarised, 8 steps): 37 s on 4 vCPUs (Intel Xeon).", "PBEsol+U single point with band energies, 2 runs (11 atoms, 240 k-points, spin-polarised): 15 s (bands at 82 k-points) and 18 s (bands at 107 k-points) on 16 vCPUs (AMD EPYC).", "PBEsol+U DFPT permittivity and Born charges with their ground state (11 atoms, 72 k-points, further k-points of its own for the field's response, spin-polarised): 61 s on 16 vCPUs (AMD EPYC).", "phono3py and FourPhonon, phonon Boltzmann transport with three-phonon scattering and randomly sampled four-phonon processes, after a fit of force constants to given forces (11 atoms, 810 three-phonon q-points): 6.4 min on 16 vCPUs (AMD EPYC).", "Together these used 19 vCPU-hours."]}}